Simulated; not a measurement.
{"formula": "Ag2CdSnS4", "space_group": "I-42m", "property": "large polarons", "method": {"name": "r²SCAN+rVV10, by Fröhlich's model and Feynman's solution of it, from the band masses, the Born charges and the vibrations at Γ, with the response to a field in r²SCAN", "program": "dft", "known_error": "In our tests on six simple semiconductors and halides, the electrons' coupling lay within 20% of the value that follows from measurements in five (listed by Devreese, arXiv:cond-mat/0004497) and was half of it in CuCl (whose measured phonon we took from memory), and holes, edges of d or f bands and compounds of Pb, Bi or Po weren't tested."}, "notes": ["Spin–orbit coupling is left out. Where the edge is made of the p, d or f levels of Sn, it can change a mass severalfold, and the other values change with the mass.", "Masses are in electron masses, at the polar phonons' energy from each band edge, and α is the Fröhlich coupling. The model leaves out short-range forces, which can trap a carrier whatever its α.", "The remaining notes are on the crystal's structure and ground state.", "r²SCAN+rVV10 puts Cu's and Ag's filled d levels too high, so such a compound's gap is typically 0.6 to 1.1 eV too narrow, and can close."], "caution": "Some of these results are doubtful; see the notes after them.", "structure": {"cell": {"a": 5.705, "c": 11.887}, "sites": [["Ag", "4d", 0, 0.5, 0.25], ["Cd", "2a", 0, 0, 0], ["Sn", "2b", 0, 0, 0.5], ["S", "8i", 0.24, 0.24, 0.3784]], "relaxed_in": "r²SCAN+rVV10", "starting_structure": "a calculated one from the Alexandria database"}, "values": {"electron_frohlich_coupling": 0.313, "electron_polaron_binding_meV": 10.0, "electron_polaron_mass_m_e": 0.13, "hole_frohlich_coupling": 0.727, "hole_polaron_binding_meV": 23, "hole_polaron_mass_m_e": 0.88, "mean_longitudinal_polar_phonon_meV": 32}, "ground_state": {"method": "r²SCAN+rVV10", "program": "dft", "energy_above_hull_meV_per_atom": 13, "magnetic_order": "none"}, "notes_on_the_results": {"notes": ["ε∞ is 6.94 and ε₀ is 9.82, and 1/ε∞ − 1/ε₀, as a mean over directions, is 0.0422. The longitudinal polar modes that screen most lie between 16 and 44 meV.", "Electrons, at Γ: the conductivity mass is 0.12, and α uses ⟨√m⟩² = 0.12. Summed over the polar modes, α is 0.31, and with a mean phonon of 32 meV the length √(ħ/2mω) is 31.1 Å. The polaron is bound by 10 meV, and its mass is 0.13.", "Holes, at Γ: the conductivity mass is 0.76, and α uses ⟨√m⟩² = 0.66, over 2 bands. Summed over the polar modes, α is 0.73, and with a mean phonon of 32 meV the length √(ħ/2mω) is 13.5 Å. The polaron is bound by 23.3 meV, and its mass is 0.88. With the band's anisotropy, the coupling is taken to add to the polaron's mass as α = 0.81 would in a round band. By direction and band, the masses run from about 0.12 to 4.0 or more, so one mass stands for them only roughly.", "With so narrow a calculated gap, ε∞ and a light band's mass can be far off, and the polarons' values with them.", "The remaining notes are on the crystal's structure and ground state.", "Another structure of this formula, one from OQMD in space group Pc, lies 7 meV per atom below the crystal."]}, "run_times": {"this_property": ["r²SCAN+rVV10 finite-difference Γ-point phonons with their ground state (8 atoms, 200 k-points): 66 s on 16 vCPUs (AMD EPYC).", "r²SCAN DFPT permittivity and Born charges with their ground state (8 atoms, 200 k-points, 600-point k-mesh for the density and further k-points of its own for the field's response): 33 s on 16 vCPUs (AMD EPYC).", "r²SCAN+rVV10 single point with band energies (8 atoms, 147 k-points, bands at 49 k-points): 20 s on 4 vCPUs (AMD EPYC).", "Together these used 28 vCPU-minutes."]}}